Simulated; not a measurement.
{"formula": "CuTh2(PO4)3", "space_group": "C2/c", "property": "lattice thermal conductivity", "of": {"temperature_K": 600}, "method": {"name": "the phonons' Boltzmann equation with three-phonon, four-phonon and isotope scattering, and wave-like tunnelling between branches, on forces from r²SCAN", "program": "The DFT code, phono3py 4.13 and FourPhonon 1.3, with our own scripts for the force constants", "known_error": "In our tests near 300 K, some in PBEsol, crystals that were too anharmonic for this method or had imaginary modes came out at 0.3 to 4 times the measured value."}, "notes": ["An element's sites are numbered in the order in which the structure lists them.", "Wavevectors q are in the reciprocal axes of the conventional cell.", "The vibrations are calculated without spin–orbit coupling, which can shift them with such heavy atoms.", "The remaining notes are on the crystal's structure and ground state.", "r²SCAN puts Cu's and Ag's filled d levels too high, so such a compound's gap is typically 0.8 to 1.5 eV too narrow, and can close."], "caution": "Some of these results are doubtful; see the notes after them.", "structure": {"cell": {"a": 22.249, "b": 6.758, "c": 7.059, "beta": 109.77}, "sites": [["Cu", "4a", 0, 0, 0], ["Th", "8f", 0.1398, 0.3535, 0.1239], ["P", "4e", 0, 0.3571, 0.25], ["P", "8f", 0.1813, 0.182, 0.6685], ["O", "8f", 0.0351, 0.2219, 0.1424], ["O", "8f", 0.0523, 0.4837, 0.3923], ["O", "8f", 0.1451, 0.0128, 0.1123], ["O", "8f", 0.1522, 0.3144, 0.7971], ["O", "8f", 0.1718, 0.3123, 0.4807], ["O", "8f", 0.2484, 0.3544, 0.2168]], "relaxed_in": "r²SCAN", "starting_structure": "a measured one from the Crystallography Open Database"}, "values": {"conductivity_W_per_m_K": null}, "ground_state": {"method": "r²SCAN", "program": "dft", "energy_above_hull_meV_per_atom": 0, "magnetic_order": "none"}, "notes_on_the_results": {"notes": ["The conductivity isn't settled, since the calculation gives its phonons a mean width of 8.4% of their frequencies, which is too wide for the method, whose limit is 8%. That width may be the method's error, since the crystal has stiff bonds, with phonons up to 1235 cm⁻¹, and where such bonds swing, as in a molecular ion, this method can overstate four-phonon scattering. Without four-phonon scattering, whose calculated rates are unsure once they are so high, the mean width would be 4.1%. The fitted force constants give no imaginary phonon.", "The solution itself came to 1.02 W/(m K), as a mean over directions. That and the figures below may be far off, and count as no values. In our tests, crystals that were too anharmonic mostly came out at 0.4 to 0.9 times their measured conductivities, but CuI at 4 times. The force constants were fitted to the forces in 70 randomly displaced supercells, with Born charges found by perturbation theory with r²SCAN.", "By direction, the solution came to 0.94 W/(m K) along a, 1.11 along b and 1.02 along c.", "The heat capacity is 2.61 MJ/(m³ K). In displacements as large as classical thermal motion's, the cubic forces are 18% of the harmonic ones. The strongest bonds set that figure, which says little of a loosely held atom. Over all the modes, most of which carry little heat, the phonons' widths are on average 8.4% of their frequencies, and would be 4.1% without four-phonon scattering. Four-phonon collisions make 42% of the scattering of those that carry the heat.", "Half of the heat is carried by phonons below 74 cm⁻¹, and nine tenths below 559, in a spectrum that reaches 1235 and whose widest gap runs from 695 to 924. Half is carried by free paths of over 1.1 nm, in modes that hold 2.3% of the heat capacity. Half is carried by phonons that are faster than 2.0 km/s, and half by those that live longer than 0.83 ps. These medians follow whichever modes still carry the heat, so more scattering can raise them.", "By frequency, in steps of 200 cm⁻¹ from zero, the shares of the heat are 72, 14, 6, 2, 1 and 6%. By branch, counted from the lowest at each wavevector, the first 6 carry 13, 14, 8, 2, 3 and 1%, and the other 102 together 58%.", "These are the 8 modes with the largest shares of the heat on this mesh of 150 wavevectors, each with its number of equivalent wavevectors, its frequency, speed and lifetime, and their joint share: branch 2 at q = (0, 1/5, 0), ×2, 27 cm⁻¹, 2.6 km/s, 6.7 ps, 2.9%; branch 1 at q = (2/5, 0, −1/5), ×2, 27 cm⁻¹, 3.5 km/s, 4.0 ps, 2.8%; branch 7 at q = (0, 1/5, 0), ×2, 63 cm⁻¹, 4.7 km/s, 1.9 ps, 2.6%; branch 7 at q = (1/3, 1/5, 0), ×4, 66 cm⁻¹, 4.0 km/s, 1.5 ps, 2.5%; branch 2 at q = (2/5, 0, −1/5), ×2, 28 cm⁻¹, 2.7 km/s, 5.3 ps, 2.2%; branch 3 at q = (1/3, 0, 0), ×2, 30 cm⁻¹, 5.3 km/s, 2.8 ps, 2.1%; branch 2 at q = (1/15, 0, −1/5), ×2, 27 cm⁻¹, 2.9 km/s, 3.8 ps, 1.8%; branch 1 at q = (1/3, 1/5, 0), ×4, 29 cm⁻¹, 2.6 km/s, 2.5 ps, 1.7%. The modes nearest Γ also stand for the longer waves that the mesh misses, so their shares, and those of the lowest frequencies, depend on the mesh. The four-phonon rates are sampled at random, so the lifetime and share of a mode that is scattered mostly that way can be far off.", "It would be 40% higher without four-phonon scattering, the same with one isotope of each element, and the same by relaxation times, which treat every collision as resisting the flow. Tunnelling between modes gives 61% of it, or 0.63 W/(m K), which is left out of the shares of the heat above. Our own correction for the longest sound waves, which phono3py's mesh samples poorly, gives 5% of the conductivity. In grains of 100 nm, whose walls scatter every phonon, it is 1.00 W/(m K), or 98% as much. That includes 0.63 W/(m K) of tunnelling, which was calculated again with the walls' scattering added to the modes' widths. Of the heat in those grains, tunnelling aside, half is carried below 77 cm⁻¹ and nine tenths below 568, and the lowest three branches carry 33%. With tunnelling, the conductivity within such a grain is 0.92 W/(m K) along a, 1.09 along b and 1.01 along c. Tunnelling isn't calculated again for the mean values without four-phonon scattering and with one isotope of each element, but is held at 0.63 W/(m K).", "By the fitted force constants, the lowest optical mode at Γ is 39 cm⁻¹, with 49% of its kinetic energy on Cu, 31% on O (16% on O1 and 10% on O2) and 13% on Th; and the lowest mode of the waves that double the cell, at the zone-boundary point q = (1, 0, 0), is 26 cm⁻¹, moving the atoms mostly along c, with 70% of its kinetic energy on Th and 20% on O. Under 40 cm⁻¹ the fit can be off by tens of cm⁻¹, and can hide a weak instability. A mode can be low because its atoms are heavy, so these shares needn't show which atom is held most loosely.", "At 600 K its phonons are strongly damped. Heat then also shifts their frequencies, which is left out, and can change the value by a third or more. The widths and the four-phonon share may be too high, and the conductivity too low, since the crystal has stiff bonds, with phonons up to 1235 cm⁻¹, and where such bonds swing, as in a molecular ion, this method can overstate four-phonon scattering.", "A separate calculation of its harmonic spectrum, by frozen waves, found no imaginary mode at its own wavevectors."]}, "run_times": {"this_property": ["Drawing of randomly displaced supercells: 5 s on 4 vCPUs (Intel Xeon).", "r²SCAN single point, 74 runs: from 17 s (144 atoms, 2 k-points) to 97 s (180 atoms, 4 k-points) on 16 vCPUs (Intel Xeon), summing to 48 min.", "r²SCAN DFPT permittivity and Born charges with their ground state (36 atoms, 20 k-points, further k-points of its own for the field's response): 48 s on 16 vCPUs (Intel Xeon).", "phono3py and FourPhonon, phonon Boltzmann transport with three-phonon scattering and randomly sampled four-phonon processes, after a fit of force constants to given forces (36 atoms, 150 three-phonon q-points): 12 min on 16 vCPUs (AMD EPYC).", "Together these used 16 vCPU-hours."]}}